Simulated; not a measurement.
{"formula": "C12H12CdO6", "space_group": "C222_1", "property": "effective masses", "method": {"name": "r²SCAN+rVV10 without spin–orbit coupling or phonons, as the bare bands' conductivity masses, averaged over each edge's carriers at 300 K", "program": "The DFT code and BoltzTraP2 26.3.1"}, "notes": ["A carrier's mass is the harmonic mean over directions.", "The distance to the next band is the least at one k-point, among the states within 0.1 eV of the edge.", "Values are capped at 50 mₑ. A heavier mass is only rough, and the interpolation's noise can make it far too light.", "Coordinates of k are in the reciprocal axes of the conventional cell.", "The remaining notes are on the crystal's structure and ground state.", "The gap in r²SCAN+rVV10 is typically 20 to 30% too narrow, by our tests."], "caution": "Some of these results are doubtful; see the notes after them.", "structure": {"cell": {"a": 5.301, "b": 11.944, "c": 18.609}, "sites": [["Cd", "4a", 0.0508, 0, 0], ["H", "4b", 0, 0.5374, 0.25], ["H", "4b", 0, 0.951, 0.25], ["H", "8c", 0.0661, 0.2276, 0.1241], ["H", "8c", 0.0055, 0.4299, 0.5696], ["H", "8c", 0.1406, 0.3141, 0.5462], ["H", "8c", 0.1751, 0.4549, 0.3406], ["H", "8c", 0.2115, 0.1379, 0.3294], ["C", "4b", 0, 0.628, 0.25], ["C", "4b", 0, 0.8599, 0.25], ["C", "8c", 0.0377, 0.3174, 0.1242], ["C", "8c", 0.1649, 0.3147, 0.7945], ["C", "8c", 0.1684, 0.1974, 0.7948], ["C", "8c", 0.1528, 0.3644, 0.339], ["C", "8c", 0.2245, 0.3803, 0.0826], ["O", "8c", 0.1259, 0.173, 0.5418], ["O", "8c", 0.1667, 0.3948, 0.5562], ["O", "8c", 0.2416, 0.4867, 0.0877]], "relaxed_in": "r²SCAN+rVV10", "starting_structure": "a measured one from the Crystallography Open Database"}, "values": {"electron_mass_mₑ": 3.3, "electron_masses_by_direction_mₑ": {"along a": 2.0, "along c": 2.5, "along b": 46}, "electron_density_of_states_mass_mₑ": 4.5, "effective_density_of_conduction_states_at_300_K_per_cm3": 2.4e+20, "conduction_bottom_at": "zone-boundary point k = (0, 1, 0)", "distance_to_the_next_conduction_band_eV": 0.0, "hole_mass_mₑ": 3.4, "hole_masses_by_direction_mₑ": {"along a": 1.3, "along c": 9.0, "along b": "over 50"}, "hole_density_of_states_mass_mₑ": 8.1, "effective_density_of_valence_states_at_300_K_per_cm3": 5.8e+20, "valence_top_at": "near k = (0.33, 1, 0)", "distance_to_the_next_valence_band_eV": 0.0}, "ground_state": {"method": "r²SCAN+rVV10", "program": "dft", "energy_above_hull_meV_per_atom": 153, "magnetic_order": "none"}, "notes_on_the_results": {"notes": ["Holes, whose edge lies at a point near k = (0.33, 1, 0): 1.32 mₑ along a, 8.98 along c and 95 along b, with a harmonic mean of 3.42. Their density-of-states mass, with all bands and valleys, is 8.11 mₑ. At the edge's own wavevector, the next band lies 0.06 eV lower. Among the states within 0.1 eV of the edge, that vertical distance falls to zero.", "The remaining notes are on the crystal's structure and ground state.", "Its volume ends 6% smaller than in the measured structure from which it began. The calculation leaves out thermal and zero-point expansion."], "on_the_method": {"known_error": "We have no test on bands as narrow as its electrons' and holes', whose masses depend strongly on the functional, and whose real carriers often hop as small polarons."}}, "run_times": {"this_property": ["r²SCAN+rVV10 single point with band energies, 7 runs (62 atoms, 24 k-points): from 16 s (bands at 2 k-points) to 2.1 min (bands at 320 k-points) on 16 vCPUs (AMD EPYC), summing to 8.9 min.", "BoltzTraP2, band interpolation and Boltzmann transport (62 atoms, 8 bands, 461 irreducible k-points): 10 s on 4 vCPUs (AMD EPYC).", "Together these used 2.4 vCPU-hours."]}}